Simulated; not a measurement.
{"formula": "CsBiVCl6", "space_group": "P312", "property": "Bader charges", "method": {"name": "r²SCAN+U+rVV10 (U = 1 eV on V), with Bader's analysis of the density", "program": "our DFT code", "known_error": "In our tests on over 100 crystals, our DFT code's and VASP's mean charges of an element differed by 0.01 e in the median, and by about 0.3 e at most, in perchlorates, where our DFT code's match a calculation with all the electrons."}, "notes": ["A Bader charge is not an oxidation state: in a salt it's usually smaller, and in an alloy it also counts how the atoms share the space.", "Our own script averages the atoms' charges, and gives any maximum of the density on a bond between two like atoms of a non-metal or metalloid to those atoms.", "The values leave out spin–orbit coupling.", "The remaining notes are on the crystal's structure and ground state.", "In our tests on five chlorides and bromides, the gap in r²SCAN with a U was up to 1.5 eV too narrow.", "With spin–orbit coupling a gap in r²SCAN+U+rVV10 is usually too narrow, so it needn't be nearer the real one than the gap without.", "r²SCAN+U+rVV10 can choose the wrong magnetic order, or give one to a crystal that really has none."], "caution": "The crystal's structure or ground state is in some doubt; see the notes after the results.", "structure": {"cell": {"a": 6.754, "c": 7.691}, "sites": [["Cs", "1a", 0, 0, 0], ["Bi", "1d", "1/3", "2/3", 0.5], ["V", "1f", "2/3", "1/3", 0.5], ["Cl", "6l", 0.3788, 0.0239, 0.3069]], "relaxed_in": "r²SCAN+U+rVV10 (U = 1 eV on V)", "starting_structure": "a calculated one from the Alexandria database"}, "values": {"mean_charges_e": {"Cs": 0.9, "Bi": 1.76, "V": 1.45, "Cl": -0.69}, "mean_basin_volumes_Å3": {"Cs": 38.9, "Bi": 20.4, "V": 11.5, "Cl": 33.1}}, "ground_state": {"method": "r²SCAN+U+rVV10", "program": "our DFT code", "energy_above_hull_meV_per_atom": 50, "magnetic_order": "ferromagnetic", "kind_of_order_is_decided_in_this_method": false}, "notes_on_the_results": {"notes": ["The basins leave out 11% of the cell, where the density is under 0.001 electrons per bohr³.", "The remaining notes are on the crystal's structure and ground state.", "The magnetic order is undecided, since the lowest states are too close to rank with confidence.", "The gap depends on the order: in r²SCAN+U+rVV10 and on the same k-points, another state, with opposed spins and no net moment, has a gap that is 0.09 eV wider."]}, "run_times": {"this_property": ["Our DFT code, r²SCAN+U+rVV10 single point with Bader charges (9 atoms, 192 k-points, spin-polarised): 45 s on 16 vCPUs (Intel Xeon)."]}}